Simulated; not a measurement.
{"material": "monolayer SnSe on Cr(110)", "family": "contacts to monolayer semiconductors", "design": {"channel": "SnSe", "contact": "Cr", "face": null}, "system": "monolayer SnSe on Cr(110)", "channel": "SnSe", "contact": "Cr", "contact_structure": "bcc", "contact_face": "(110)", "method": "One unstrained sheet on a slab of the contact, relaxed in r²SCAN+rVV10 by our DFT code, with 0.1 eV of Gaussian smearing, from a structure that the learned potential PET-MAD had chosen and relaxed. The Fermi level and the electrostatic potential are from r²SCAN+rVV10 single points in our DFT code. The work of separation is from r²SCAN+rVV10 single points on the whole and its two parts, in our DFT code. The free sheet's HSE06 band edges, from our DFT code, with corrections for spin–orbit coupling and the k-mesh from r²SCAN+rVV10 in VASP 6.6.1 (our patched build), are placed by the electrostatic potential at the sheet's innermost atoms. The values are the cells' weighted mean.", "check_against_measurements": {"summary": "Against published spectra of 18 monolayers on clean conductors (such as those of Bruix et al.), hole barriers were 0.20 eV off (root mean square, and 0.64 at worst), and the change from one channel to another 0.13 eV off, while three monolayer transistors' electron barriers (Xing et al. and Liu et al.) were 0.16 to 0.63 eV under the calculated ones. The change from one contact to another is much less sure: in those spectra it was 0.23 eV off, no better than predicting no change (0.20), and in devices, mostly of thicker flakes that were calculated as one sheet, it was 0.34 eV off against 0.42, a gain that rests on one laboratory's series, with only 5 of 14 large calculated changes measured at half their size or more. One more measured contact gave no result, as its relaxation didn't settle. A later comparison, with one spectrum each of MoSSe, WSSe, PtTe₂, phosphorene, arsenene and PbI₂ (such as that of Sakano et al.), was worse: their hole barriers were 0.38 eV off (0.73 for phosphorene), and a change of channel 0.41 eV, against 0.73 for predicting none. Beyond those, only the dichalcogenides of Mo and W, PtSe₂, InSe and GaSe were compared. The other properties, the metallic compounds and most of the other contacts weren't.", "properties": {"electron barrier": {"bar": "missed, with an error of 0.23 eV in a change of contact in spectra, against 0.20 for predicting no change, though it met the bar in devices and, over all the spectra, for a change of channel", "least_change_taken_as_resolved": "0.45 eV"}, "hole barrier": {"bar": "missed, with an error of 0.23 eV in a change of contact in spectra, against 0.20 for predicting no change, though it met the bar in devices and, over all the spectra, for a change of channel", "least_change_taken_as_resolved": "0.45 eV"}}, "failed": {"a barrier's change between two contacts, against spectra": "an error in a change of 0.23 eV, against a bar of 0.40 and 0.20 for predicting no change, though it beat that against devices"}}, "limits": "This is an ideal, clean and static contact to an undoped sheet, unlike a metal that is evaporated straight onto one. The free sheet's edges are moved rigidly, which leaves out the contact's screening of the gap and the mixing of their states. Barriers read from transistors can be far lower. Only pure Fe, Co and Ni have spin, and no charge density wave is looked for, though a contact's free top layer can relax into one. The sheet can shift one thin slab's work function by up to about 0.3 eV.", "caution": "Some of these results are doubtful; see the notes after them.", "definitions": "The electron barrier is the sheet's conduction edge less the Fermi level, and the hole barrier the Fermi level less its valence edge. The spacing is between the two facing planes of atoms. Each element of the sheet's lower face counts as a plane of its own, and the spacing is to the mean height of whichever lies lower. The work of separation parts the two without letting either relax.", "free_sheet": {"structure": "puckered", "lattice_A": [4.163, 4.5], "ionisation_energy_eV": 4.752, "electron_affinity_eV": 3.206}, "values": {"electron_barrier_eV": 0.977, "hole_barrier_eV": 0.569, "work_function_of_slab_underside_eV": 5.012, "vacuum_level_change_on_adding_sheet_eV": 0.343, "rigid_work_of_separation_J_per_m2": 4.26, "spacing_between_outer_planes_A": 1.948}, "cells": [{"contact_thickness": "5 planes", "contact_strains": [0.0218, -0.0237], "area_A2": 56.21, "weight": 0.5, "values": {"electron_barrier_eV": 0.979, "hole_barrier_eV": 0.566, "work_function_of_slab_underside_eV": 5.0, "vacuum_level_change_on_adding_sheet_eV": 0.36, "rigid_work_of_separation_J_per_m2": 4.276, "spacing_between_outer_planes_A": 1.947}, "largest_force_eV_per_A": 0.019, "structure_from_learned_potential": {"cell_A": [[4.163, 4.5, 0.0], [-8.326, 4.5, 0.0], [0.0, 0.0, 27.651]], "symbols": ["Sn", "Sn", "Se", "Se", "Sn", "Sn", "Se", "Se", "Sn", "Sn", "Se", "Se", "Cr", "Cr", "Cr", "Cr", "Cr", "Cr", "Cr", "Cr", "Cr", "Cr", "Cr", "Cr", "Cr", "Cr", "Cr", "Cr", "Cr", "Cr", "Cr", "Cr", "Cr", "Cr", "Cr", "Cr", "Cr", "Cr", "Cr", "Cr", "Cr", "Cr", "Cr", "Cr", "Cr", "Cr", "Cr", "Cr", "Cr", "Cr", "Cr", "Cr", "Cr", "Cr", "Cr", "Cr", "Cr", "Cr", "Cr", "Cr", "Cr", "Cr"], "positions_A": [[-3.789, 7.275, 17.275], [-3.612, 12.407, 20.315], [-5.636, 10.746, 20.641], [-2.198, 10.194, 16.748], [0.208, 3.476, 17.268], [0.765, 8.012, 20.219], [-1.942, 5.689, 20.651], [2.67, 5.179, 16.901], [1.105, 8.011, 17.189], [0.388, 12.055, 20.281], [-1.77, 10.497, 20.444], [3.074, 10.636, 16.856], [-0.011, 0.003, 15.024], [0.855, 2.287, 14.863], [-1.651, 2.275, 15.019], [-4.132, 2.31, 14.854], [1.616, 4.465, 14.874], [-0.867, 4.512, 14.973], [-3.364, 4.51, 14.805], [-5.799, 4.451, 14.834], [-2.501, 6.728, 14.903], [-4.987, 6.735, 14.914], [-3.33, 7.875, 12.921], [-6.661, 5.625, 12.921], [-0.833, 1.125, 12.921], [0.833, 5.625, 12.921], [2.498, 3.375, 12.921], [0.0, 3.375, 12.921], [-2.498, 3.375, 12.921], [-4.996, 3.375, 12.921], [-1.665, 5.625, 12.921], [-4.163, 5.625, 12.921], [-2.498, 6.75, 10.904], [-5.828, 4.5, 10.904], [-8.326, 4.5, 10.904], [1.665, 4.5, 10.904], [-4.996, 6.75, 10.904], [0.833, 2.25, 10.904], [-1.665, 2.25, 10.904], [-4.163, 2.25, 10.904], [-0.833, 4.5, 10.904], [-3.33, 4.5, 10.904], [-1.665, 5.625, 8.904], [-4.996, 3.375, 8.904], [-3.33, 7.875, 8.904], [2.498, 3.375, 8.904], [-4.163, 5.625, 8.904], [-6.661, 5.625, 8.904], [-0.833, 1.125, 8.904], [0.833, 5.625, 8.904], [0.0, 3.375, 8.904], [-2.498, 3.375, 8.904], [-0.833, 4.5, 7.0], [-4.163, 2.25, 7.0], [-2.498, 6.75, 7.0], [-4.996, 6.75, 7.0], [-3.33, 4.5, 7.0], [-5.828, 4.5, 7.0], [0.0, 0.0, 7.0], [1.665, 4.5, 7.0], [0.833, 2.25, 7.0], [-1.665, 2.25, 7.0]]}, "structure_after_dft": {"cell_A": [[4.163, 4.5, 0.0], [-8.326, 4.5, 0.0], [0.0, 0.0, 27.651]], "symbols": ["Sn", "Sn", "Se", "Se", "Sn", "Sn", "Se", "Se", "Sn", "Sn", "Se", "Se", "Cr", "Cr", "Cr", "Cr", "Cr", "Cr", "Cr", "Cr", "Cr", "Cr", "Cr", "Cr", "Cr", "Cr", "Cr", "Cr", "Cr", "Cr", "Cr", "Cr", "Cr", "Cr", "Cr", "Cr", "Cr", "Cr", "Cr", "Cr", "Cr", "Cr", "Cr", "Cr", "Cr", "Cr", "Cr", "Cr", "Cr", "Cr", "Cr", "Cr", "Cr", "Cr", "Cr", "Cr", "Cr", "Cr", "Cr", "Cr", "Cr", "Cr"], "positions_A": [[-3.647, 7.477, 17.211], [-3.63, 12.502, 20.21], [-5.636, 10.818, 20.651], [-2.037, 10.31, 16.8], [0.117, 3.402, 17.208], [0.715, 8.01, 20.173], [-1.99, 5.673, 20.632], [2.71, 5.189, 16.88], [1.097, 7.984, 17.163], [0.451, 12.159, 20.227], [-1.748, 10.677, 20.448], [3.036, 10.58, 16.824], [-0.056, -0.011, 14.954], [0.885, 2.262, 14.874], [-1.665, 2.257, 14.976], [-4.131, 2.3, 14.858], [1.628, 4.468, 14.868], [-0.85, 4.509, 14.918], [-3.371, 4.52, 14.804], [-5.82, 4.482, 14.869], [-2.484, 6.747, 14.87], [-4.973, 6.759, 14.888], [-3.33, 7.875, 12.922], [-6.661, 5.625, 12.922], [-0.833, 1.125, 12.922], [0.833, 5.625, 12.922], [2.498, 3.375, 12.922], [0.0, 3.375, 12.922], [-2.498, 3.375, 12.922], [-4.996, 3.375, 12.922], [-1.665, 5.625, 12.922], [-4.163, 5.625, 12.922], [-2.498, 6.75, 10.93], [-5.828, 4.5, 10.93], [-8.326, 4.5, 10.93], [1.665, 4.5, 10.93], [-4.996, 6.75, 10.93], [0.833, 2.25, 10.93], [-1.665, 2.25, 10.93], [-4.163, 2.25, 10.93], [-0.833, 4.5, 10.93], [-3.33, 4.5, 10.93], [-1.665, 5.625, 8.917], [-4.996, 3.375, 8.917], [-3.33, 7.875, 8.917], [2.498, 3.375, 8.917], [-4.163, 5.625, 8.917], [-6.661, 5.625, 8.917], [-0.833, 1.125, 8.917], [0.833, 5.625, 8.917], [0.0, 3.375, 8.917], [-2.498, 3.375, 8.917], [-0.833, 4.5, 7.011], [-4.163, 2.25, 7.011], [-2.498, 6.75, 7.011], [-4.996, 6.75, 7.011], [-3.33, 4.5, 7.011], [-5.828, 4.5, 7.011], [0.0, 0.0, 7.011], [1.665, 4.5, 7.011], [0.833, 2.25, 7.011], [-1.665, 2.25, 7.011]]}}, {"contact_thickness": "6 planes", "contact_strains": [0.0218, -0.0237], "area_A2": 56.21, "weight": 0.5, "values": {"electron_barrier_eV": 0.974, "hole_barrier_eV": 0.571, "work_function_of_slab_underside_eV": 5.023, "vacuum_level_change_on_adding_sheet_eV": 0.327, "rigid_work_of_separation_J_per_m2": 4.244, "spacing_between_outer_planes_A": 1.95}, "largest_force_eV_per_A": 0.018, "structure_from_learned_potential": {"cell_A": [[4.163, 4.5, 0.0], [-8.326, 4.5, 0.0], [0.0, 0.0, 29.66]], "symbols": ["Sn", "Sn", "Se", "Se", "Sn", "Sn", "Se", "Se", "Sn", "Sn", "Se", "Se", "Cr", "Cr", "Cr", "Cr", "Cr", "Cr", "Cr", "Cr", "Cr", "Cr", "Cr", "Cr", "Cr", "Cr", "Cr", "Cr", "Cr", "Cr", "Cr", "Cr", "Cr", "Cr", "Cr", "Cr", "Cr", "Cr", "Cr", "Cr", "Cr", "Cr", "Cr", "Cr", "Cr", "Cr", "Cr", "Cr", "Cr", "Cr", "Cr", "Cr", "Cr", "Cr", "Cr", "Cr", "Cr", "Cr", "Cr", "Cr", "Cr", "Cr", "Cr", "Cr", "Cr", "Cr", "Cr", "Cr", "Cr", "Cr", "Cr", "Cr"], "positions_A": [[-3.79, 7.277, 19.278], [-3.615, 12.377, 22.319], [-5.648, 10.734, 22.66], [-2.203, 10.19, 18.749], [0.205, 3.475, 19.272], [0.773, 8.022, 22.221], [-1.933, 5.702, 22.644], [2.666, 5.182, 18.906], [1.112, 8.008, 19.19], [0.373, 12.048, 22.285], [-1.774, 10.466, 22.428], [3.077, 10.639, 18.862], [-0.01, 0.004, 17.03], [0.854, 2.288, 16.866], [-1.651, 2.275, 17.02], [-4.132, 2.308, 16.856], [1.616, 4.465, 16.878], [-0.869, 4.513, 16.978], [-3.364, 4.51, 16.808], [-5.797, 4.45, 16.836], [-2.503, 6.727, 16.907], [-4.987, 6.735, 16.918], [-3.33, 7.875, 14.926], [-6.661, 5.625, 14.926], [-0.833, 1.125, 14.926], [0.833, 5.625, 14.926], [2.498, 3.375, 14.926], [0.0, 3.375, 14.926], [-2.498, 3.375, 14.926], [-4.996, 3.375, 14.926], [-1.665, 5.625, 14.926], [-4.163, 5.625, 14.926], [-2.498, 6.75, 12.912], [-5.828, 4.5, 12.912], [-8.326, 4.5, 12.912], [1.665, 4.5, 12.912], [-4.996, 6.75, 12.912], [0.833, 2.25, 12.912], [-1.665, 2.25, 12.912], [-4.163, 2.25, 12.912], [-0.833, 4.5, 12.912], [-3.33, 4.5, 12.912], [-1.665, 5.625, 10.906], [-4.996, 3.375, 10.906], [-3.33, 7.875, 10.906], [2.498, 3.375, 10.906], [-4.163, 5.625, 10.906], [-6.661, 5.625, 10.906], [-0.833, 1.125, 10.906], [0.833, 5.625, 10.906], [0.0, 3.375, 10.906], [-2.498, 3.375, 10.906], [-0.833, 4.5, 8.902], [-4.163, 2.25, 8.902], [-2.498, 6.75, 8.902], [-4.996, 6.75, 8.902], [-3.33, 4.5, 8.902], [-5.828, 4.5, 8.902], [0.0, 0.0, 8.902], [1.665, 4.5, 8.902], [0.833, 2.25, 8.902], [-1.665, 2.25, 8.902], [0.0, 3.375, 7.0], [0.833, 5.625, 7.0], [-1.665, 5.625, 7.0], [-4.163, 5.625, 7.0], [-2.498, 3.375, 7.0], [-4.996, 3.375, 7.0], [-3.33, 7.875, 7.0], [2.498, 3.375, 7.0], [-6.661, 5.625, 7.0], [-0.833, 1.125, 7.0]]}, "structure_after_dft": {"cell_A": [[4.163, 4.5, 0.0], [-8.326, 4.5, 0.0], [0.0, 0.0, 29.66]], "symbols": ["Sn", "Sn", "Se", "Se", "Sn", "Sn", "Se", "Se", "Sn", "Sn", "Se", "Se", "Cr", "Cr", "Cr", "Cr", "Cr", "Cr", "Cr", "Cr", "Cr", "Cr", "Cr", "Cr", "Cr", "Cr", "Cr", "Cr", "Cr", "Cr", "Cr", "Cr", "Cr", "Cr", "Cr", "Cr", "Cr", "Cr", "Cr", "Cr", "Cr", "Cr", "Cr", "Cr", "Cr", "Cr", "Cr", "Cr", "Cr", "Cr", "Cr", "Cr", "Cr", "Cr", "Cr", "Cr", "Cr", "Cr", "Cr", "Cr", "Cr", "Cr", "Cr", "Cr", "Cr", "Cr", "Cr", "Cr", "Cr", "Cr", "Cr", "Cr"], "positions_A": [[-3.653, 7.468, 19.219], [-3.626, 12.5, 22.219], [-5.632, 10.815, 22.657], [-2.038, 10.3, 18.804], [0.112, 3.393, 19.214], [0.72, 8.007, 22.179], [-1.987, 5.671, 22.636], [2.71, 5.19, 18.884], [1.096, 7.998, 19.17], [0.453, 12.159, 22.239], [-1.744, 10.674, 22.457], [3.041, 10.58, 18.83], [-0.058, -0.012, 16.954], [0.888, 2.266, 16.876], [-1.662, 2.257, 16.977], [-4.13, 2.301, 16.862], [1.63, 4.467, 16.872], [-0.852, 4.51, 16.917], [-3.371, 4.518, 16.808], [-5.824, 4.484, 16.866], [-2.484, 6.747, 16.877], [-4.973, 6.756, 16.889], [-3.33, 7.875, 14.918], [-6.661, 5.625, 14.918], [-0.833, 1.125, 14.918], [0.833, 5.625, 14.918], [2.498, 3.375, 14.918], [0.0, 3.375, 14.918], [-2.498, 3.375, 14.918], [-4.996, 3.375, 14.918], [-1.665, 5.625, 14.918], [-4.163, 5.625, 14.918], [-2.498, 6.75, 12.925], [-5.828, 4.5, 12.925], [-8.326, 4.5, 12.925], [1.665, 4.5, 12.925], [-4.996, 6.75, 12.925], [0.833, 2.25, 12.925], [-1.665, 2.25, 12.925], [-4.163, 2.25, 12.925], [-0.833, 4.5, 12.925], [-3.33, 4.5, 12.925], [-1.665, 5.625, 10.927], [-4.996, 3.375, 10.927], [-3.33, 7.875, 10.927], [2.498, 3.375, 10.927], [-4.163, 5.625, 10.927], [-6.661, 5.625, 10.927], [-0.833, 1.125, 10.927], [0.833, 5.625, 10.927], [0.0, 3.375, 10.927], [-2.498, 3.375, 10.927], [-0.833, 4.5, 8.917], [-4.163, 2.25, 8.917], [-2.498, 6.75, 8.917], [-4.996, 6.75, 8.917], [-3.33, 4.5, 8.917], [-5.828, 4.5, 8.917], [0.0, 0.0, 8.917], [1.665, 4.5, 8.917], [0.833, 2.25, 8.917], [-1.665, 2.25, 8.917], [0.0, 3.375, 7.007], [0.833, 5.625, 7.007], [-1.665, 5.625, 7.007], [-4.163, 5.625, 7.007], [-2.498, 3.375, 7.007], [-4.996, 3.375, 7.007], [-3.33, 7.875, 7.007], [2.498, 3.375, 7.007], [-6.661, 5.625, 7.007], [-0.833, 1.125, 7.007]]}}], "notes_on_the_results": {"notes": ["a bond in the sheet has changed by over 10%, so the barriers only say where the free sheet's edges would lie"]}, "run_times": ["starting structure from the learned potential PET-MAD, 2 runs (62 to 72 atoms): 90 to 97 s each on 16 vCPUs (AMD EPYC).", "r²SCAN+rVV10 relaxation in our DFT code, 2 runs (62 to 72 atoms): 377 to 868 s each on 16 vCPUs (AMD EPYC, Intel Xeon).", "r²SCAN+rVV10 single point in our DFT code (62 atoms): 185 s on 16 vCPUs (Intel Xeon).", "r²SCAN+rVV10 single points on the whole and its two parts in our DFT code, 2 runs (62 to 72 atoms): 270 to 440 s each on 16 vCPUs (AMD EPYC, Intel Xeon).", "r²SCAN+rVV10 single point in our DFT code (72 atoms): 416 s on 60 vCPUs (AMD EPYC)."]}